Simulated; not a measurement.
{"formula": "Pb2MnF11", "space_group": "Ibam", "property": "magnetic ordering temperature, exchange couplings and magnons", "method": {"name": "r²SCAN fit to collinear orders' energies, with a classical Monte Carlo", "program": "The DFT code and UppASD 6.0.2", "known_error": "On insulators in our tests, it came within a quarter of the measured ordering temperature for 8 of 17, and was mostly too high."}, "notes": ["These values belong to the calculated collinear order, which may well not be the real one, and another order would have others.", "The couplings are from the energies of collinear orders, with the relaxed crystal held. 12 runs were made, in cells of up to 56 atoms. The k-meshes have 16 to 27 points.", "The model leaves out anisotropy, which can hold a collinear order against a small gain.", "The Curie–Weiss temperature is much rougher than an ordering temperature, and can have the wrong sign where couplings compete.", "A coupling's neighbours are the number of such pairs that an atom of its first site has, on average.", "With the same couplings, quantum spins S would have mean-field and Curie–Weiss temperatures (S + 1)/S times as large as these classical ones.", "For Cr, Mn, Fe and Ni, r²SCAN's couplings are about 1.2 to 2.2 times too strong (judging by Alaei et al., arXiv:2504.15764). Classical spins order too low, which partly hides that in the temperature.", "The values leave out spin–orbit coupling.", "The remaining notes are on the crystal's structure and ground state.", "r²SCAN can choose the wrong magnetic order, or give one to a crystal that really has none."], "caution": "Some of these results are doubtful; see the notes after them.", "values": {"neel_temperature_K": null, "mean_field_temperature_K": null, "curie_weiss_temperature_K": -2.0, "model_keeps_the_order": false, "magnon_bandwidth_meV": null, "mean_spins_with_what_they_induce_μB": {"Mn": 4.0}, "chief_couplings": [{"pair": "Mn–Mn", "distance_Å": 5.04, "neighbours": 2, "spins": "opposed", "J_meV": -0.42}, {"pair": "Mn–Mn", "distance_Å": 6.43, "neighbours": 4, "spins": "opposed", "J_meV": 0.06}, {"pair": "Mn–Mn", "distance_Å": 7.97, "neighbours": 2, "spins": "parallel", "J_meV": 0.01}, {"pair": "Mn–Mn", "distance_Å": 8.17, "neighbours": 8, "spins": "parallel", "J_meV": 0.01}]}, "structure": {"cell": {"a": 7.971, "b": 10.098, "c": 10.088}, "sites": [["Pb", "8j", 0.1053, 0.3065, 0], ["Mn", "4a", 0, 0, 0.25], ["F", "4d", 0.5, 0, 0], ["F", "8j", 0.159, 0.7042, 0], ["F", "16k", 0.0484, 0.1258, 0.1259], ["F", "16k", 0.1973, 0.3753, 0.1729]], "relaxed_in": "r²SCAN", "starting_structure": "a calculated one from the Alexandria database"}, "ground_state": {"method": "r²SCAN", "program": "dft", "energy_above_hull_meV_per_atom": 165, "magnetic_order": "antiferromagnetic"}, "notes_on_the_results": {"notes": ["They are fitted to E = −Σ J e·e over pairs of unit vectors, so a positive J favours parallel spins. There are 4 couplings, out to 8.2 Å, which take in those of longer bonds. The fit misses the energies by 0.01 meV per spin, where those energies span 1.0 meV per spin. One of the orders lies 0.15 meV per spin below the calculated order.", "All of one atom's couplings add up to: Mn +0.71 meV. In such a sum each counts as positive where it favours this order. In the model, parallel spins lie 0.61 meV per spin above this order, with the structure held.", "Cooled in UppASD, the model ends in another collinear order, 0.15 meV per spin below this order. That gain is 30.0% of the cooled state's energy. In that state the Mn–Mn pairs at 6.43 Å that are opposed in this order have a mean cosine of +1.00, and the Mn–Mn pairs at 8.17 Å that are parallel in this order have a mean cosine of −1.00.", "In a classical Monte Carlo (UppASD) the cooled state orders at 2.0 K, against 3.9 K in mean field. Since that state isn't the collinear order that was calculated, neither of its temperatures is given as a value.", "The remaining notes are on the crystal's structure and ground state.", "Without a U, the gap in r²SCAN of a compound with moments on an open d shell can be several times too narrow."]}, "run_times": {"this_property": ["r²SCAN single point, 2 runs (28 atoms, 3×3×3 k-mesh, spin-polarised): 11 to 16 s each on 4 vCPUs (AMD EPYC).", "r²SCAN single point, 10 runs (56 atoms, spin-polarised): from 9 s (16 k-points) to 28 s (3×3×3 k-mesh) on 16 vCPUs, summing to 2.8 min.", "UppASD, classical Heisenberg Monte Carlo temperature scan with the model's ground state (2 spins and 16 couplings per cell, supercells of some thousands of spins): 21 s on 16 vCPUs (Intel Xeon).", "Together these used 52 vCPU-minutes."]}}